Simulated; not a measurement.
{"formula": "La2Pd2Au3", "space_group": "C2/m", "property": "relaxed structure and formation energy", "method": {"name": "r²SCAN", "program": "dft", "known_error": "On alloys and other crystals with few anions or none in our tests, it missed measured formation enthalpies by 0.05 eV per atom and volumes by 1.5% on average. Its competing phases and elements may have used any of our builds. Put on one zero, their energies agreed within 0.13 meV per atom in nine of ten, but about one magnetic run in fifty ended in another state."}, "notes": ["A learned potential took the relaxation's first steps, and DFT finished it. No distortion of lower symmetry was looked for, except any that an order of spins or orbitals brings, so the crystal may be unstable against one.", "The values with spin–orbit coupling rest on a further run, with no atom moved. All the others leave it out.", "The hull is built from a list of measured and predicted phases of these elements, in the same method. Most of those were relaxed by a learned potential and then loosely by DFT, which in a few left the potential's cell as it was.", "In our tests the cohesive energies of 22 transition metals missed by 0.4 eV per atom on average, and a compound carries its elements' errors in proportion.", "The states at the Fermi level are averaged over about 0.1 eV.", "A label such as Au1 counts that element's sites, in the structure's order.", "The formation energy is relative to double hcp La, fcc Pd (ferromagnetic in r²SCAN, unlike the real metal; the moments lower that metal by about 10 meV per Pd atom) and fcc Au.", "Our list of phases has no other structure of this formula, so none was compared."], "values": {"formation_energy_eV_per_atom": -0.831, "energy_above_hull_meV_per_atom": 18, "cohesive_energy_eV_per_atom": 4.59, "band_gap_eV": 0.0, "states_at_fermi_level_per_eV_per_atom": 0.39, "unenhanced_sommerfeld_coefficient_mJ_per_K2_per_mol_of_atoms": 0.92, "density_g_per_cm3": 11.82, "volume_Å3_per_atom": 21.7, "magnetic_order": "none", "formation_energy_with_spin_orbit_eV_per_atom": -0.836, "band_gap_with_spin_orbit_eV": 0.0, "states_at_fermi_level_with_spin_orbit_per_eV_per_atom": 0.39, "dimensions_of_bonding": 3, "is_polar": false, "nearest_neighbours_Å": {"Pd–Au": 2.8, "La–Pd": 2.98}, "neighbours": {"La": "4 Pd (1 at 2.98, 2 at 3.03 and 1 at 3.12 Å), 8 Au at 3.22 to 3.55 Å and 1 La at 3.84 Å", "Pd": "5 Au (2 at 2.80, 1 at 2.85 and 2 at 2.87 Å) and 4 La (1 at 2.98, 2 at 3.03 and 1 at 3.12 Å)", "Au1": "4 Pd at 2.80 Å, 2 Au at 2.99 Å and 6 La (4 at 3.33 and 2 at 3.55 Å)", "Au2": "3 Pd (1 at 2.85 and 2 at 2.87 Å), 4 Au (1 at 2.92, 1 at 2.99 and 2 at 3.28 Å) and 5 La (2 at 3.22, 1 at 3.27 and 2 at 3.30 Å) [distorted cuboctahedron]"}, "shortest_distances_of_other_pairs_Å": {"Pd–Pd": 3.49}, "lowest_mixture_of_other_formulas": [{"formula": "LaPdAu2", "space_group": "Cmcm", "share_of_atoms": 0.571, "formation_energy_eV_per_atom": -0.814, "structure_is_from": "Alexandria"}, {"formula": "LaPdAu", "space_group": "P-62m", "share_of_atoms": 0.429, "formation_energy_eV_per_atom": -0.896, "structure_is_by_analogy": true}], "energy_above_that_mixture_meV_per_atom": 18}, "structure": {"cell": {"a": 10.087, "b": 4.388, "c": 7.283, "beta": 109.52}, "sites": [["La", "4i", 0.3695, 0, 0.2383], ["Pd", "4i", 0.345, 0, 0.7994], ["Au", "2a", 0, 0, 0], ["Au", "4i", 0.122, 0, 0.4347]], "relaxed_in": "r²SCAN", "before_relaxation": {"source": "a calculated one from the Alexandria database", "space_group": "C2/m", "cell": {"a": 10.098, "b": 4.431, "c": 7.319, "beta": 109.44}, "sites": [["La", "4i", 0.3707, 0, 0.2381], ["Pd", "4i", 0.3435, 0, 0.8013], ["Au", "2a", 0, 0, 0], ["Au", "4i", 0.1224, 0, 0.4344]]}}, "notes_on_the_results": {"notes": ["The relaxed crystal is itself among the listed phases, one from Alexandria.", "No lower state came from starting with parallel or opposed spins."]}, "run_times": {"relaxation_and_ground_state": ["The learned potential PET-MAD, first guess at the structure, which DFT may not use (7 atoms): 12 s on 4 vCPUs (Intel Xeon).", "r²SCAN single point, 9 runs (7 atoms): from 10 s (240 k-points, light settings) to 39 s (576 k-points) on 4 vCPUs (AMD EPYC), summing to 3.2 min.", "r²SCAN single point, 4 runs (14 atoms, 120 k-points, spin-polarised, light settings): 13 to 26 s each on 16 vCPUs (AMD EPYC), summing to 66 s.", "r²SCAN relaxation (7 atoms, 240 k-points, 6 steps): 10 s on 16 vCPUs (AMD EPYC).", "r²SCAN single point with band energies (7 atoms, 288 k-points, bands at 432 k-points): 15 s on 16 vCPUs (AMD EPYC).", "r²SCAN single point with density of states (7 atoms, 144 k-points, 1,152-point k-mesh for the density of states): 15 s on 16 vCPUs (AMD EPYC).", "r²SCAN+SOC single point with density of states (7 atoms, 144 k-points, 1,152-point k-mesh for the density of states): 33 s on 16 vCPUs (AMD EPYC).", "Together these used 51 vCPU-minutes."]}}